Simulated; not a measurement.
{"formula": "Cu2FeAl", "space_group": "P4/mmm", "property": "magnetocrystalline anisotropy and orbital moments", "method": {"name": "r²SCAN with spin–orbit coupling, in the projected form, by second variation, summed by tetrahedra", "program": "dft", "known_error": "On 20 ferromagnetic metals in our tests, given their measured structures and orders, it had the measured easy direction for 16 and the anisotropy constant within a factor of two for 10, but another order can reverse its sign. r²SCAN has no unique form for spins that can tilt. On 60 random magnets with small cells, in the DFT code but with smearing, older PAW data and coarser k-meshes, the spin–orbit part in its multicollinear form, which we trust less, differed from the projected form's by a median of 21%, and had the other sign for 6. In the projected form, second variation came within 10% of self-consistent runs for 56 of the 58 of those that had both."}, "notes": ["The anisotropy is for 0 K, and includes the dipolar energy. We haven't tested the orbital moments against measurements.", "The remaining notes are on the crystal's structure and ground state.", "r²SCAN puts the magnetic metals Cr, Fe and Co too low in energy beside many of their compounds, so one that has been made can seem unstable, most of all where that element is among its competing phases.", "r²SCAN can give a metal moments that are too large, or that the real one lacks, and can choose the wrong order."], "values": {"anisotropy_constant_MJ_per_m3": 0.39, "anisotropy_energy_meV_per_magnetic_atom": 0.12, "easy_axis": "c", "direction_is_clear_of_the_k_point_error": true, "orbital_moments_μB": {"spins along c": {"Fe": 0.041, "Al": -0.005}, "spins along a": {"Fe": 0.045, "Al": -0.001}}}, "structure": {"cell": {"a": 3.623, "c": 3.684}, "sites": [["Cu", "2e", 0, 0.5, 0.5], ["Fe", "1a", 0, 0, 0], ["Al", "1c", 0.5, 0.5, 0]], "relaxed_in": "r²SCAN", "starting_structure": "a calculated one from the Alexandria database"}, "ground_state": {"method": "r²SCAN", "program": "dft", "energy_above_hull_meV_per_atom": 86, "magnetic_order": "antiferromagnetic"}, "notes_on_the_results": {"notes": ["In the calculated order, spins are parallel out to 3.62 Å, and opposed in all of the Fe–Fe pairs at 3.68 Å and in none at 5.12 Å. The real crystal's pattern can be another.", "Spin–orbit coupling is added to the collinear state by second variation. In r²SCAN the spin moments within atomic spheres are Fe ±2.47, Al ±0.07 μB.", "The easy axis is c. Spins at right angles to it, along a, cost 0.118 meV per magnetic atom more, so K = 0.393 MJ/m³, to within about 0.011 from the k-points and how they are summed.", "In meV per magnetic atom, the energy along a less that along c is made of +0.160 from spin–orbit coupling in second variation with smearing, −0.003 from removing the smearing and −0.039 from the dipolar fields between the atoms (without a sample's shape). Half the change in each element's spin–orbit energy is Cu +0.015, Fe +0.140, Al +0.003. That splits what two elements cause together equally between them, and would add up to the first part if second order were exact.", "Orbital moments are means over a site's atoms, projected on orthogonalised (Löwdin) atomic orbitals, in second variation, and positive where parallel to the atom's spin.", "The dipolar part is summed over the spin density of the run without spin–orbit coupling. It leaves out each atom's field on itself, taking an atom to be all the points that lie nearest to it. With touching spheres as the atoms, it would be −0.038 meV per magnetic atom, in place of −0.039.", "In its projected form, r²SCAN sees the spin density only along the direction that is being tested, so a tilt of the spins away from that direction has no exchange field.", "The finest k-mesh has 3,456 points. The directions' energies are summed on it by tetrahedra, which have no smearing but converge more slowly with the k-mesh. The density, the spin and orbital moments and the elements' shares have a Gaussian smearing of 0.1 eV. The PAW data and the cutoff, of 561 eV, are the defaults of the DFT code."]}, "run_times": {"this_property": ["r²SCAN single point (8 atoms, 432 k-points, spin-polarised): 17 s on 4 vCPUs (Intel Xeon).", "NumPy and SciPy, dipolar sum over the spin density: 4 s on 4 vCPUs (Intel Xeon).", "r²SCAN single point with force-theorem magnetic anisotropy, continued from the converged state (8 atoms, 432 k-points, 3,456-point k-mesh for the non-self-consistent bands, spin-polarised): 2.1 min on 4 vCPUs (Intel Xeon).", "Together these used 9.9 vCPU-minutes."]}}